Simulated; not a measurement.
{"formula": "Sc4Pt5In", "space_group": "P4/mmm", "property": "surface energy and work function", "of": {"face": "(0 0 1)", "termination": "half a plane of In, with Pt at 1.70 Å beneath it as cut"}, "method": {"name": "r²SCAN on a slab", "program": "dft", "known_error": "In our r²SCAN tests, work functions were 0.2 eV too low on average and up to 0.7 (37 faces of 16 crystals), and five elements' mean surface energies within 21% of measurement; compounds' are untested."}, "notes": ["The surface stress is rough: in our test on one face of a metal, it went from 0.8 to 1.9 N/m with the mesh and the thickness.", "The cut leaves half of one plane on each side, and a face that ends in a whole plane can have very different values.", "The cut breaks 36.8 Pt–In (2.89 Å), 18.4 In–In (3.30 Å) and 9.2 Sc–In (3.23 Å) bonds per nm², for the two new faces together.", "The slab is bare and stoichiometric. A learned potential (PET-OMat) chose its cut and starting positions, from which r²SCAN relaxed it. A reconstruction may have been missed, and no other thickness was tried.", "The values leave out spin–orbit coupling."], "caution": "The crystal's structure or ground state is in some doubt; see the notes after the results.", "structure": {"cell": {"a": 3.296, "c": 16.336}, "sites": [["Sc", "2g", 0, 0, 0.1007], ["Sc", "2g", 0, 0, 0.3024], ["Pt", "1c", 0.5, 0.5, 0], ["Pt", "2h", 0.5, 0.5, 0.2006], ["Pt", "2h", 0.5, 0.5, 0.3957], ["In", "1b", 0, 0, 0.5]], "relaxed_in": "r²SCAN", "starting_structure": "a calculated one from the Alexandria database", "slab": {"atoms": 20, "thickness_A": 16.3, "surface_cell": {"a": 4.66, "b": 4.66, "gamma": 90.0}}}, "values": {"surface_energy_J_per_m2": 1.1, "work_function_eV": 3.97, "tensile_surface_stress_averaged_over_directions_N_per_m": 1.0, "outer_atoms_move_out_from_slab_middle_A": {"In": -0.21}}, "ground_state": {"method": "r²SCAN", "program": "dft", "energy_above_hull_meV_per_atom": 33, "magnetic_order": "none"}, "notes_on_the_results": {"notes": ["The remaining notes are on the crystal's structure and ground state.", "Another structure of this formula, one from our own calculations in space group P4/m, lies 33 meV per atom below the crystal."]}, "run_times": {"this_property": ["The learned potential PET-OMat, first guess at the structure, which DFT may not use (10 atoms): 8 s on 4 vCPUs (AMD EPYC).", "The learned potential PET-OMat, screening and relaxations of candidate slabs, 3 runs (at most 112 atoms): from 36 s (1 face) to 3.4 min (15 faces) on 16 vCPUs (AMD EPYC), summing to 5.5 min.", "r²SCAN relaxation in a fixed cell, 5 runs (cell with vacuum): from 10 s (20 atoms, 64 k-points, 4 steps) to 8.2 min (80 atoms, 18 k-points, 6 steps) on 16 vCPUs, summing to 15 min.", "r²SCAN single point, 9 runs: from 17 s (20 atoms, 144 k-points, cell with vacuum) to 8.1 min (80 atoms, 36 k-points, cell with vacuum) on 16 vCPUs, summing to 24 min.", "Together these used 12 vCPU-hours.", "These runs were for 5 cuts of its faces together."]}}